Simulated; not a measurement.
{"formula": "Sc6SiP2Se3", "space_group": "C2/m", "property": "electric field gradients and quadrupole couplings", "method": {"name": "r²SCAN", "program": "dft", "known_error": "In our tests on 74 crystals, 83 quadrupole couplings of various elements lay typically 10% from the measured ones, and within 25% four times in five, though small ones can be far off."}, "notes": ["The gradients are for atoms at rest. Vzz is the tensor's principal value of largest size. A coupling is the size of eQVzz/h, for the isotope's tabulated quadrupole moment Q (Stone, IAEA, INDC(NDS)-0833, 2021). A site's number counts its element's sites in the structure's order."], "caution": "Some of these results are doubtful; see the notes after them.", "structure": {"cell": {"a": 16.773, "b": 3.811, "c": 7.715, "beta": 104.1}, "sites": [["Sc", "4i", 0.1625, 0, 0.0954], ["Sc", "4i", 0.1721, 0, 0.571], ["Sc", "4i", 0.4959, 0, 0.7585], ["Si", "2a", 0, 0, 0], ["P", "4i", 0.3329, 0, 0.6656], ["Se", "2c", 0, 0, 0.5], ["Se", "4i", 0.3326, 0, 0.1679]], "relaxed_in": "r²SCAN", "starting_structure": "a calculated one from the Alexandria database"}, "values": {"sites": {"Sc1": {"Vzz_1e21_V_per_m2": -1.15, "asymmetry": 0.16, "Vzz_axis": "along its bonds to Se and Si", "isotope": "45Sc", "quadrupole_coupling_size_MHz": 6.12, "highest_NQR_line_MHz": 1.31}, "Sc2": {"Vzz_1e21_V_per_m2": 0.2, "asymmetry": 0.15, "Vzz_axis": "at 46° to its shortest bond (to P)", "isotope": "45Sc", "quadrupole_coupling_size_MHz": 1.04, "highest_NQR_line_MHz": 0.223}, "Sc3": {"Vzz_1e21_V_per_m2": 1.1, "asymmetry": 0.27, "Vzz_axis": "along its bonds to P and Se", "isotope": "45Sc", "quadrupole_coupling_size_MHz": 5.87, "highest_NQR_line_MHz": 1.25}, "Si": {"Vzz_1e21_V_per_m2": 0.29, "asymmetry": 0.42}, "P": {"Vzz_1e21_V_per_m2": 0.11, "asymmetry": 0.66}, "Se1": {"Vzz_1e21_V_per_m2": 1.35, "asymmetry": 0.3}, "Se2": {"Vzz_1e21_V_per_m2": 0.99, "asymmetry": 0.21}}}, "ground_state": {"method": "r²SCAN", "program": "dft", "energy_above_hull_meV_per_atom": 18, "magnetic_order": "none"}, "notes_on_the_results": {"notes": ["At Si, P, Se1 and Se2, a coarser mesh of k-points may change the gradient by up to a quarter, or by 0.04 × 10²¹ V/m² where it is small."]}, "run_times": {"this_property": ["r²SCAN single point with electric field gradients, 2 runs (12 atoms): 17 s (450 k-points) and 24 s (972 k-points) on 16 vCPUs (AMD EPYC)."]}}